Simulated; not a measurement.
{"step": "a step that breaks Ga13–As18 and O243–H245 and forms As5–H245 and Ga13–O243, which the search gave in place of As• + H₂O → As–OH + H", "site": "a dangling bond on As, backed by two Ga and one As", "place": "1.6 Å into the GaAs from interface 2, the lower As-terminated (001) face of GaAs under Al₂O₃", "stack": "Al₂O₃ on As-terminated GaAs(001)", "model": "The clean cell has 242 atoms and is 11.3 × 11.3 Å in the plane. It repeats 19 Å of GaAs and 12 Å of amorphous Al₂O₃, with no vacuum. The cell is a periodic stack of 19 Å of GaAs(001), at its own r²SCAN lattice in the plane, and 12 Å of amorphous Al₂O₃, of about 3.1 g/cm³. The channel's two faces have 12 As–Al and 4 As–H bonds, and 4 As–As between their own atoms. The film has just enough oxygen to close every shell. The learned potentials NEP89 and PET-MAD melted the film and cooled it over about 110 ps, with restraints that kept the faces' chosen bonds, the layers and a small dipole, and kept it from crystallising. It was chosen from several such quenches for a clean gap and a weak field in the channel, in r²SCAN. r²SCAN made and undid 24 defects in it, to let it settle, and relaxed its atoms and its period. A real interface has many local structures, and this is only one model. Its faces' As was allowed to bond to the film's metal but not to O, which sets a large dipole. Eight As atoms there are threefold. In HSE06 the film's bands, and probably its defects' levels with them, lie 1.0 eV lower against the channel than on a cation-terminated (001) face, and the barrier for electrons is 0.4 eV in place of 1.4. Measured barriers are nearer the latter.", "method": "Plane-wave PAW DFT in our DFT code, with waves that fade out about a cutoff of 510 eV and end at 561, the one k-point (¼, ¼, ¼) and 0.01 eV of Gaussian smearing. A model of springs sketched routes for this step, with its possible partners and the sides from which they meet. PET-MAD and another learned potential followed those, and proposed 8 routes. The meta-GGA r²SCAN took a single point at each one's top, and relaxed the ends of each, with all atoms free in a fixed lattice. It ran a climbing-image nudged elastic band of five inner images on 1 of them. The screened hybrid HSE06 then relaxed that route's ends and band again. The values in the double range-separated hybrid HISS and the long-range corrected hybrid LC-ωPBE are single points on HSE06's structures. The values in r²SCAN+rVV10 and the GGA RPBE are single points on r²SCAN's structures. The periodic images of each stage's fitted dipole are removed by this study's own model of layered dielectrics. Every functional's start, top and end were solved with a search for lower electronic states. This is one step at one site of one model, and another mechanism can be lower. The energies have no vibrations, tunnelling or temperature.", "known_errors": "Against 10 measured activation energies of H₂'s reaction with dangling bonds and of the H's loss, with zero-point terms, HSE06 was 0.35 eV off on average (16% of their size). That missed our marks, but beat predicting no change between like cases. The others' mean misses were: HISS 0.36 eV (17%), r²SCAN 0.39 eV (18%). At the Si and Ge of a channel, its barriers counted from H₂ in the gas were on average 0.33 eV too low (21%), and its energies to free an H atom 0.48 eV too high (18%). Some of the measured barriers count from H₂ dissolved in the oxide, which could move that first error by 0.1 eV (6%) either way. Those are all in Si, SiGe, SiC or SiO₂, and no other material's, passivant's or step's energy was checked. In 162 cases drawn at random, a wider search from another seed found a top over 0.1 eV lower in r²SCAN for 11, by up to 1.05 eV (65% of its barrier). In 124 cases, VASP's r²SCAN barrier on the same structures differed by 0.01 eV on average (0.9%).", "notes": ["The path was begun for the named step, so a more direct one between these ends can be much lower.", "In HSE06 and r²SCAN the step between the relaxed ends differs from its name, as As5–O243 is parted at both ends.", "In HSE06 and r²SCAN the H that is given off ends bonded to As5, and not as a free atom.", "In HSE06, HISS and LC-ωPBE the start has spin or a change of bonds elsewhere in the stack. Its energy then depends on this thin cell, so no barrier or reaction energy uses it.", "In HSE06, HISS, LC-ωPBE, r²SCAN, r²SCAN+rVV10 and RPBE the top has spin or a change of bonds elsewhere in the stack. Its energy then depends on this thin cell, so no barrier or reaction energy uses it.", "In HSE06, HISS, LC-ωPBE, r²SCAN, r²SCAN+rVV10 and RPBE the end has spin or a change of bonds elsewhere in the stack. Its energy then depends on this thin cell, so no barrier or reaction energy uses it."], "conventions": "The reaction energy is the end's less the start's. Each is this route's own local minimum, with the reactants or the products side by side, and their lowest form can lie well under it. Atoms keep their numbers in the clean stack, but for added ones and the site's own H, which follow those, and z runs across the layers. Each near atom is given in one periodic image, so a bond may cross the cell's edge. An IAO charge is an atom's charge in our DFT code's intrinsic atomic orbitals.", "bonds_in_HSE06": {"broken": ["Ga13–As18", "O243–H245"], "formed": ["As5–H245", "Ga13–O243"]}, "paths": {"HSE06": {"distance_along_it_angstrom": [0.0, 0.53, 1.06, 1.58, 2.38, 3.04, 3.69], "uncorrected_energy_eV": [0.0, 0.03, 0.26, 0.96, 0.6, 0.5, 0.4], "lengths_angstrom": {"As5–O243": [3.25, 3.14, 2.96, 2.97, 3.17, 3.19, 3.27], "As5–H245": [2.29, 2.19, 2.01, 1.62, 1.51, 1.51, 1.53], "Ga13–As18": [2.46, 2.46, 2.46, 2.48, 2.54, 2.78, 3.11], "Ga13–O243": [3.09, 3.06, 3.07, 3.05, 2.87, 2.32, 2.01], "O243–H245": [0.98, 0.98, 1.01, 1.54, 2.43, 2.82, 3.1]}}, "r²SCAN": {"distance_along_it_angstrom": [0.0, 0.7, 1.44, 2.02, 2.62, 3.21, 3.67], "uncorrected_energy_eV": [0.0, 0.08, 0.86, 0.61, 0.45, 0.36, 0.33], "lengths_angstrom": {"As5–O243": [3.25, 3.07, 2.98, 3.14, 3.23, 3.23, 3.27], "As5–H245": [2.28, 2.13, 1.62, 1.51, 1.51, 1.52, 1.53], "Ga13–As18": [2.46, 2.46, 2.48, 2.53, 2.62, 2.97, 3.15], "Ga13–O243": [3.1, 3.08, 3.04, 2.93, 2.64, 2.11, 2.01], "O243–H245": [0.98, 0.99, 1.56, 2.21, 2.78, 2.99, 3.1]}}}, "hydrogen's_vibrations_in_r²SCAN": {"moving_atoms_with_all_others_held": ["H245"], "harmonic_modes_per_cm": {"start": [606, 1148, 3231], "top": ["751i", 808, 1520], "end": [536, 637, 2089]}, "zero_point_energy_to_add_eV": {"barrier": {"H": -0.165, "D": -0.116}, "reverse_barrier": {"H": -0.058, "D": -0.041}, "reaction_energy": {"H": -0.107, "D": -0.075}}}, "electrons_in_HSE06": {"gap of GaAs, eV": 1.25, "start": {"iao_charges": {"O243": -0.64, "H244": 0.37, "H245": 0.38, "As5": -0.21}, "hirshfeld_spins": {"As3": 0.53, "As6": 0.2}}, "top": {"iao_charges": {"O243": -0.8, "H244": 0.35, "H245": 0.15, "As5": -0.03}, "hirshfeld_spins": {"As3": 0.55, "As6": 0.19}}, "end": {"iao_charges": {"O243": -0.76, "H244": 0.36, "H245": -0.07, "As5": 0.17}, "hirshfeld_spins": {"As3": 0.54, "As6": 0.2}}}, "ends_in_HSE06": {"start": [{"atom": "O243", "bonds_angstrom": {"H244": 0.977, "H245": 0.978, "Al153": 1.926}, "bond_angles_degrees": [108.4, 110.9, 115.9]}, {"atom": "H244", "bonds_angstrom": {"O243": 0.977}}, {"atom": "H245", "bonds_angstrom": {"O243": 0.978}}, {"atom": "As5", "bonds_angstrom": {"As4": 2.453, "Ga14": 2.478, "Ga13": 2.596}, "bond_angles_degrees": [98.5, 104.5, 108.8]}], "end": [{"atom": "O243", "bonds_angstrom": {"H244": 0.965, "Al153": 1.871, "Ga13": 2.014}, "bond_angles_degrees": [111.9, 112.0, 136.1]}, {"atom": "H244", "bonds_angstrom": {"O243": 0.965}}, {"atom": "H245", "bonds_angstrom": {"As5": 1.527}}, {"atom": "As5", "bonds_angstrom": {"H245": 1.527, "As4": 2.448, "Ga14": 2.539, "Ga13": 2.565}, "bond_angles_degrees": [97.1, 98.6, 104.6, 107.7, 119.4, 123.3]}]}, "near_atoms_in_HSE06_angstrom": {"start": {"H245": [0.08, 0.9, 0.03], "O243": [0.32, 1.82, -0.2], "As5": [-0.26, -1.18, 0.93], "H244": [1.22, 1.99, 0.13], "O130": [-0.66, 0.5, -2.11], "Al179": [0.06, -1.29, -2.3], "Al153": [0.04, 2.14, -2.08], "Ga13": [-1.47, 0.8, 2.1], "O240": [1.95, -1.35, -1.86], "O235": [-1.75, -1.67, -2.03], "Al209": [-2.41, -0.03, -2.28], "Ga14": [1.54, -2.0, 2.42], "As4": [-2.04, -2.86, 1.13], "O198": [0.26, -3.21, -1.77], "Al211": [1.92, -2.96, -0.99], "O202": [1.79, 2.58, -2.17], "As2": [-3.27, 1.81, 0.69], "O143": [-1.19, 3.51, -1.63], "Al224": [-2.12, -3.19, -1.23], "As21": [0.15, 2.23, 3.4], "As6": [3.33, 2.34, 0.62], "Ga16": [1.61, 3.75, 2.02], "As18": [-2.76, -0.55, 3.7], "Al180": [3.71, 2.17, -2.13]}, "top, those over 0.1 Å from the start": {"H245": [0.0, 0.0, 0.0], "O243": [0.3, 1.49, -0.23], "As5": [-0.33, -1.04, 1.2], "H244": [1.06, 1.8, 0.27], "O130": [-0.64, 0.42, -2.23], "Al179": [0.08, -1.33, -2.42], "Al153": [0.1, 2.03, -1.94], "Ga13": [-1.53, 0.96, 2.15]}, "end, those over 0.1 Å from the start": {"H245": [0.14, -1.25, -0.16], "O243": [0.16, 1.84, -0.03], "As5": [-0.38, -1.11, 1.27], "H244": [1.06, 1.99, 0.29], "Al153": [0.03, 2.09, -1.88], "Ga13": [-1.1, 1.34, 1.46], "Ga14": [1.63, -2.07, 2.5], "O202": [1.77, 2.53, -2.08], "As21": [0.2, 2.31, 3.36], "Ga16": [1.68, 3.83, 2.02], "As18": [-2.61, -0.39, 3.56]}}, "run_times": ["r²SCAN relaxation in our DFT code (242 atoms): 146 s on 16 vCPUs (AMD EPYC).", "r²SCAN single point with a search for lower states in our DFT code, 5 runs (241 to 244 atoms): 100 to 379 s each on 32 vCPUs (AMD EPYC, AMD EPYC 9755, Intel Xeon).", "sketches of the reaction's routes from a model of springs: 4 s on 2 vCPUs (AMD EPYC).", "searches for saddles and their ends with a learned potential, and not DFT (244 atoms): 85 s on one shared H100.", "r²SCAN single point in our DFT code, 8 runs (244 atoms): 140 to 336 s each on 16 vCPUs (AMD EPYC, AMD EPYC 9755, Intel Xeon, Intel Xeon 6975P-C).", "r²SCAN relaxation of a reaction's end in our DFT code, 17 runs (241 to 244 atoms): 398 to 1,287 s each on 16 vCPUs (AMD EPYC 9755, Intel Xeon, Intel Xeon 6975P-C, Intel Xeon Platinum 8375C).", "search of the reaction's routes with the learned potential PET-MAD (244 atoms): 1,038 s on 16 vCPUs (AMD EPYC).", "r²SCAN elastic band in our DFT code (244 atoms): 1,520 s on 32 vCPUs (Intel Xeon).", "HSE06 relaxation in our DFT code (242 atoms): 32 s on one H200.", "HSE06 single point with a search for lower states in our DFT code (242 atoms): 48 s on one H200.", "HSE06 relaxation of a reaction's end in our DFT code (244 atoms): 1,540 s on 32 vCPUs (AMD EPYC 9755).", "HSE06 relaxation of a reaction's end in our DFT code, 2 runs (241 to 244 atoms): 30 to 52 s each on one H100.", "HSE06 elastic band in our DFT code (244 atoms): 231 s on one H100.", "HSE06 single point with a search for lower states in our DFT code, 4 runs (241 to 244 atoms): 52 to 63 s each on one H100.", "HISS single point with a search for lower states in our DFT code, 4 runs (241 to 244 atoms): 62 to 83 s each on one H100.", "HISS single point with a search for lower states in our DFT code (242 atoms): 74 s on one H200.", "RPBE single point with a search for lower states in our DFT code, 5 runs (241 to 244 atoms): 111 to 286 s each on 32 vCPUs (AMD EPYC, AMD EPYC 9755).", "r²SCAN+rVV10 single point with a search for lower states in our DFT code, 5 runs (241 to 244 atoms): 139 to 457 s each on 32 vCPUs (AMD EPYC, Intel Xeon).", "LC-ωPBE single point with a search for lower states in our DFT code, 4 runs (241 to 244 atoms): 108 to 149 s each on one H100.", "LC-ωPBE single point with a search for lower states in our DFT code (242 atoms): 105 s on one H200.", "r²SCAN displacements of hydrogen in our DFT code, 3 runs (244 atoms): 748 to 978 s each on 16 vCPUs (Intel Xeon)."]}